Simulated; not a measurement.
{"material": "Ruddlesden–Popper Ba₃Zr₂O₇, as a (001) film at −2% biaxial strain", "wanted": "its permittivity, soft modes and gap, as a capacitor's dielectric", "series": ["Ruddlesden–Popper A₃Zr₂O₇, as a (001) film at −2% biaxial strain: A changes", "Ruddlesden–Popper Ba₃M₂O₇, as a (001) film at −2% biaxial strain: M changes", "Ruddlesden–Popper Baₙ₊₁ZrₙO₃ₙ₊₁, as a (001) film at −2% biaxial strain: n changes", "Ruddlesden–Popper Ba₃Zr₂O₇, as a (001) film under biaxial strain: the strain changes"], "method": "Plane-wave PAW DFT in VASP 6.6.1 (a patched build, r10 and r13), at 0 K and without spin, in a neutral periodic cell, Ba₆Zr₄O₁₄. It has a cutoff of 600 eV, mostly the GW potentials, a correction for Pulay stress, and 16 k-points, moved a quarter of a step off Γ. The learned potential PET-MAD searched for distortions from 33 shaken starts, and PBEsol relaxed its lowest 2 minima and went on from the lowest. Each functional relaxed the atoms and the lattice itself, and went on downhill wherever a vibration at Γ was unstable, alone or with a strain, whose stiffness was taken from the learned potential. So only distortions with this cell's period were tried. The film is a bulk cell with no surfaces, which can stretch and shear out of its plane. Its strain is counted from the stress-free cell's lattice in the same functional, made tetragonal at its own volume, and is positive in tension. Force constants are by central differences: along all 69 directions in PBEsol, and along the soft and polar ones (19 in r²SCAN+rVV10 and 19 in the LDA) in the others, with PBEsol's between the rest. Optical permittivities and Born charges are by perturbation theory, which VASP doesn't have for meta-GGAs. So each permittivity that is labelled r²SCAN+rVV10 has that functional's structure and forces, but PBEsol's optical part and Born charges on that structure. For fields of 1 MV/cm, the atoms are relaxed at fixed strain under the field's forces on their zero-field Born charges, with the symmetry that the field leaves. Gaps are on a finer mesh through Γ. A hybrid's is for the r²SCAN+rVV10 structure, as PBEsol's gap there plus the hybrid's change from it on a coarse mesh. The dielectric-dependent hybrid is PBE0 with its share of exact exchange set to 1 over PBEsol's mean optical permittivity there. In the LDA the force constants and the relaxations in a field have a real-space grid twice as fine as the structure's, since the force on Zr is sensitive to it.", "definitions": "Permittivities are relative and at fixed strain, for one domain with classical ions at 0 K, and have no part from moving walls, hopping defects or carriers. a, b and c are the conventional axes of the ideal Ruddlesden–Popper structure, as this cell deforms them. Where it shears them, values along a, b and c are along the three perpendicular directions that lie nearest to them. A mean is a third of the trace. A numerical range is for every force constant being 0.1 eV/Å² stiffer or softer, and a permittivity is given as over a value where a direction that carries a dipole is too flat to resolve. The permittivity between two fields is the change in electric displacement over the change in field, each applied to the relaxed cell. An axis's soft mode is the lowest transverse vibration that gives at least a tenth of the ions' permittivity along it, or else the one that gives most. Where several give about a tenth, a slight change in the forces can change which that is. Even with no strain, a film's plane can split equal vibrations, and so their share. A negative frequency is an imaginary one. A polar distortion is one that allows a polarisation which the ions on their ideal sites wouldn't, and may be only a dopant's off-centring. Shifts are from the nearest ideal sites, less the anions' mean shift. Their polarisation has no part from the electrons, and includes that of the atoms that move around a dopant or vacancy, which isn't ferroelectricity. Space groups hold within 0.012 Å, and coordinations are Hoppe's effective ones. A cell's framework is the bonds of the cations on Zr's sites, up to 1.3 times each one's mean length. The cell counts as its phase while it keeps most of the ideal framework's bonds, gains few others, and keeps roughly its shape, so it may be tilted, distorted, or rebuilt around a dopant.", "known_errors": ["Against measurements, where the first method is judged by marks that were set beforehand. In these checks alone, a cell with any polar distortion counts as having a 1/ε of 0, since none of the measured crystals is ferroelectric.", "1/ε of zirconates, hafnates, scandates and like perovskites at room temperature, in r²SCAN+rVV10, PBEsol and the LDA: 22 values are off by a mean 10%, 13% and 11%, or with signs −2.5%, −8% and −2.3% (mark 20%). That passes.", "1/ε between undoped oxides or their axes, in r²SCAN+rVV10, PBEsol and the LDA: 20 changes are off by 23%, 24% and 26% of their mean size (mark 50%); the sign is right in 20, 20 and 20 of 20 (mark 80%). That passes. Scored again afterwards, with each polar cell's own permittivity: 20 changes are off by 24%, 26% and 26% of their mean size; the sign is right in 20, 19 and 20 of 20.", "Anatase's soft mode under strain, with no measurement on strained rutile, in r²SCAN+rVV10, PBEsol and the LDA: 3 changes are off by 113%, 121% and 62% of their mean size (mark 50%); the sign is right in 3, 3 and 3 of 3 (mark 100%). That misses.", "The permittivity in a field has no check against measurements for such oxides.", "Undoped oxides' soft modes at room temperature, in r²SCAN+rVV10, PBEsol and the LDA: 11 values are off by a mean 17%, 27% and 15%, or with signs −14%, −27% and −9% (mark 15%). That misses.", "Lattice constants from rutile to RuO₂, IrO₂ and SnO₂, in r²SCAN+rVV10, PBEsol and the LDA: 6 changes are off by 10%, 17% and 16% of their mean size (mark 20%); the sign is right in 6, 6 and 6 of 6 (mark 100%). That passes.", "Undoped oxides' lattice constants at room temperature, in r²SCAN+rVV10, PBEsol and the LDA: 12 values are off by a mean 0.2%, 0.3% and 1.2%, or with signs −0.2%, −0.3% and −1.2% (mark 0.5%). That passes.", "Undoped oxides' optical permittivity, which for the first method is PBEsol's on its structure, in r²SCAN+rVV10, PBEsol and the LDA: 7 values are off by a mean 15%, 16% and 15%, or with signs 15%, 16% and 15% (mark 10%). That misses.", "Undoped oxides' gaps, mostly optical ones, in HSE06, the dielectric-dependent hybrid, r²SCAN+rVV10, PBEsol and the LDA: 18 values are off by a mean 8%, 6%, 29%, 42% and 40%, or with signs −2.6%, 3.0%, −29%, −42% and −40% (mark 10%); 11 changes are off by 38%, 20%, 38%, 48% and 43% of their mean size (mark 50%); the sign is right in 10, 11, 10, 9 and 10 of 11 (mark 80%). That passes.", "A ferroelectric cell's permittivity is that of one frozen domain. So a dopant or strain that makes it more polar can lower it here, and yet raise it at room temperature, by bringing the Curie point nearer. No such permittivity has a check against measurements.", "A finer k-mesh moved a soft mode's force constant by up to 0.1 eV/Å² in rutile, anatase and SrTiO₃, which is about 3% of a permittivity of 100, and 30% of one of 1,000. Equivalent axes can differ by as much. Four cases were repeated whole on finer meshes, which moved their gaps by under 1%.", "In the first 63 repeats in Quantum ESPRESSO, with other potentials, PBEsol's 1/ε differed by a median 3%. Soft crystals differed more: KTaO₃'s permittivity was about 330 here and 2,500 there, and BaO's 109 and 75.", "The learned potential slightly favours polar forms. Of the first 135 cells that were searched again from another seed, two ended lower, by 1 and 4 meV per formula unit. "], "static_permittivity_normal_to_the_film": {"r²SCAN+rVV10": 26.4, "PBEsol": 27.3, "LDA": 25.0}, "static_permittivity_along_a_b_c": {"r²SCAN+rVV10": [31.6, 31.6, 26.4], "PBEsol": [39.2, 39.2, 27.3], "LDA": [36.9, 36.9, 25.0]}, "mean_static_permittivity": {"r²SCAN+rVV10": 29.8, "PBEsol": 35.2, "LDA": 32.9}, "optical_permittivity_along_a_b_c": {"PBEsol on the r²SCAN+rVV10 structure": [4.7, 4.7, 4.71], "PBEsol": [4.69, 4.69, 4.73], "LDA": [4.68, 4.68, 4.73]}, "normal to the film": {"static_permittivity's_numerical_range": {"r²SCAN+rVV10": [25.9, 26.9], "PBEsol": [26.8, 27.8], "LDA": [24.6, 25.4]}, "permittivity_between_fields_of_±1_MV_per_cm": {"r²SCAN+rVV10": 26.3, "PBEsol": 27.4, "LDA": 25.0}, "polarisation_gained_in_each_field_uC_per_cm2": {"r²SCAN+rVV10": [2.24, 2.24], "PBEsol": [2.34, 2.34], "LDA": [2.13, 2.13]}, "energy_stored_in_each_field_J_per_cm3": {"r²SCAN+rVV10": [1.12, 1.12], "PBEsol": [1.16, 1.16], "LDA": [1.06, 1.06]}}, "soft_mode_along_a_b_c_per_cm": {"r²SCAN+rVV10": [128, 128, 152], "PBEsol": [115, 115, 146], "LDA": [120, 120, 156]}, "its_share_of_the_ions'_permittivity": {"r²SCAN+rVV10": [0.2, 0.2, 0.38], "PBEsol": [0.2, 0.2, 0.24], "LDA": [0.14, 0.14, 0.27]}, "the_cell's_lowest_and_highest_optical_vibration_per_cm": {"PBEsol": [56, 809]}, "gap_eV": {"r²SCAN+rVV10": 3.99, "PBEsol": 3.49, "LDA": 3.5, "HSE06": 5.01, "dielectric-dependent hybrid": 5.42}, "dielectric-dependent_hybrid's_share_of_exact_exchange": 0.213, "space_group": {"r²SCAN+rVV10": "Ccce", "PBEsol": "Ccce", "LDA": "Ccce"}, "a_b_c_A": {"r²SCAN+rVV10": [4.108, 4.108, 22.148], "PBEsol": [4.098, 4.098, 22.06], "LDA": [4.066, 4.066, 21.897]}, "angles_deg": {"r²SCAN+rVV10": [90.0, 90.0, 90.0], "PBEsol": [90.0, 90.0, 90.0], "LDA": [90.0, 90.0, 90.0]}, "volume_per_formula_unit_A3": {"r²SCAN+rVV10": 186.84, "PBEsol": 185.24, "LDA": 181.03}, "mean_polar_shift_of_Zr_along_a_b_c_A": {"r²SCAN+rVV10": [0.0, 0.0, 0.0], "PBEsol": [0.0, 0.0, 0.0], "LDA": [0.0, 0.0, 0.0]}, "mean_angle_at_the_anions_that_join_octahedra_deg": {"r²SCAN+rVV10": 172.0, "PBEsol": 169.3, "LDA": 168.3}, "as_a_film": {"normal_along_a_b_c": [0.0, 0.0, 1.0], "mean_stress_in_the_plane_GPa": {"r²SCAN+rVV10": -5.5, "PBEsol": -4.6, "LDA": -4.6}, "energy_over_the_stress-free_cell_meV_per_formula_unit": {"r²SCAN+rVV10": 142.4, "PBEsol": 120.4, "LDA": 120.7}}, "what_explains_them_in_r²SCAN+rVV10": {"by_element": {"Ba": {"mean_bond_A": 2.868, "shortest_bond_A": 2.666, "coordination": 9.5, "largest_shift_A": 0.08, "mean_PBEsol_born_charge_along_a_b_c_e": [2.64, 2.64, 2.91]}, "Zr": {"mean_bond_A": 2.081, "shortest_bond_A": 2.062, "coordination": 6.0, "largest_shift_A": 0.03, "mean_PBEsol_born_charge_along_a_b_c_e": [6.09, 6.09, 5.32]}, "O": {"largest_shift_A": 0.18, "mean_PBEsol_born_charge_along_a_b_c_e": [-2.87, -2.87, -2.77]}}, "framework's_bonds": {"ideal": 24, "lost": 0, "new": 0}, "valence_edge": {"over_the_mean_potential_at_the_oxygen_cores_eV": 121.53, "elements'_shares": {"O": 0.98}}, "conduction_edge": {"over_the_mean_potential_at_the_oxygen_cores_eV": 125.52, "elements'_shares": {"Zr": 0.9, "Ba": 0.06}}}, "changes": {"from": "Ruddlesden–Popper Ba₃Zr₂O₇, as a (001) film at 0% biaxial strain", "1000 over the static permittivity normal to the film": {"r²SCAN+rVV10": -4.1, "PBEsol": -2.2, "LDA": -1.4, "methods_agree_on_the_sign": "yes"}, "1000 over the mean static permittivity": {"r²SCAN+rVV10": 5.9, "PBEsol": 5.6, "LDA": 5.3, "methods_agree_on_the_sign": "yes"}, "the permittivity between fields of ±1 MV/cm normal to the film": {"r²SCAN+rVV10": 2.5, "PBEsol": 1.7, "LDA": 0.7, "methods_agree_on_the_sign": "too close to tell"}, "the gap, in eV": {"r²SCAN+rVV10": 0.27, "PBEsol": 0.31, "LDA": 0.32, "HSE06": 0.29, "dielectric-dependent hybrid": 0.29, "methods_agree_on_the_sign": "yes"}}, "r²SCAN+rVV10_structure": {"cell_A": [[4.108, 4.108, 0.0], [4.108, -4.108, 0.0], [-2.054, -2.054, -11.074]], "fractional_positions": {"Ba": "0.1873 0.5000 0.3745; 0.0000 0.5000 0.0000; 0.6873 0.0000 0.3745; 0.3127 0.0000 0.6255; 0.5000 0.0000 0.0000; 0.8127 0.5000 0.6255", "Zr": "0.4032 0.5000 0.8064; 0.0968 0.0000 0.1936; 0.9032 0.0000 0.8064; 0.5968 0.5000 0.1936", "O": "0.1324 0.2717 0.8082; 0.1758 0.7717 0.8082; 0.3076 0.5000 0.6153; 0.3676 0.2283 0.1918; 0.6324 0.2283 0.8082; 0.1924 0.0000 0.3847; 0.8076 0.0000 0.6153; 0.0000 0.0000 0.0000; 0.3242 0.7283 0.1918; 0.6758 0.7283 0.8082; 0.8242 0.7717 0.1918; 0.8676 0.2717 0.1918; 0.6924 0.5000 0.3847; 0.5000 0.5000 0.0000"}}, "run_times": ["a search with the learned potential PET-MAD, 2 runs (24 atoms): 53 to 93 s each on 16 vCPUs (Intel Xeon).", "PBEsol relaxation in VASP, 6 runs (24 atoms): 254 to 639 s each on 16 vCPUs (AMD EPYC, Intel Xeon).", "PBEsol forces on displaced atoms in VASP, 8 runs (24 atoms): 605 to 1,322 s each on 16 vCPUs (AMD EPYC, Intel Xeon).", "r²SCAN+rVV10 relaxation in VASP, 4 runs (24 atoms): 1,314 to 1,946 s each on 16 vCPUs (AMD EPYC).", "PBEsol permittivity and Born charges by perturbation theory in VASP, 3 runs (24 atoms): 1,239 to 1,542 s each on 16 vCPUs (AMD EPYC, Intel Xeon).", "r²SCAN+rVV10 forces on displaced atoms in VASP, 10 runs (24 atoms): 359 to 1,317 s each on 16 vCPUs (AMD EPYC, Intel Xeon).", "r²SCAN+rVV10 relaxation under constant forces in VASP, 2 runs (24 atoms): 628 to 2,008 s each on 16 vCPUs (AMD EPYC).", "r²SCAN+rVV10 levels on a fine mesh in VASP (24 atoms): 403 s on 16 vCPUs (AMD EPYC).", "PBEsol relaxation under constant forces in VASP (24 atoms): 449 s on 16 vCPUs (AMD EPYC).", "PBEsol levels on a fine mesh in VASP, 3 runs (24 atoms): 124 to 213 s each on 16 vCPUs (AMD EPYC, Intel Xeon).", "LDA relaxation in VASP, 2 runs (24 atoms): 310 to 540 s each on 16 vCPUs (AMD EPYC, Intel Xeon).", "LDA forces on displaced atoms in VASP, 7 runs (24 atoms): 204 to 1,110 s each on 16 vCPUs (AMD EPYC, Intel Xeon).", "LDA permittivity and Born charges by perturbation theory in VASP (24 atoms): 1,458 s on 16 vCPUs (AMD EPYC).", "LDA relaxation under constant forces in VASP (24 atoms): 292 s on 16 vCPUs (Intel Xeon).", "LDA levels on a fine mesh in VASP (24 atoms): 129 s on 16 vCPUs (Intel Xeon).", "HSE06 single point in VASP, 2 runs (24 atoms): 684 to 859 s each on 32 vCPUs (AMD EPYC).", "dielectric-dependent hybrid single point in VASP (24 atoms): 802 s on 32 vCPUs (AMD EPYC)."]}